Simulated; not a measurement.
{"formula": "Sr2Cr3O8", "space_group": "P-1", "property": "band gap and magnetic moments under pressure", "method": {"name": "r²SCAN+U (U = 1 eV on Cr), from cells of slightly less and more volume with the shape and atoms relaxed, at 0 K", "program": "dft", "known_error": "In our tests of r²SCAN on nine mostly stiff crystals without moments, the gap's dE/d ln V was on average 1.0 eV from the measured one and its dE/dP 7 meV per GPa, though a soft crystal's error per GPa can be many times that, and those tests say nothing of a magnet's slopes."}, "notes": ["The remaining notes are on the crystal's structure and ground state.", "r²SCAN+U can choose the wrong magnetic order, or give one to a crystal that really has none.", "With a U, an order of the d orbitals can distort a crystal far more than it really does."], "caution": "Some of these results are doubtful; see the notes after them.", "values": {"gap_slope_with_pressure_meV_per_GPa": -3.8, "gap_slope_with_log_volume_eV": 0.48, "least_direct_gap_slope_with_log_volume_eV": -0.15, "log_moment_slope_with_log_volume": 0.45, "hydrostatic_bulk_modulus_GPa": 126}, "structure": {"cell": {"a": 5.065, "b": 5.984, "c": 6.46, "alpha": 63.52, "beta": 72.38, "gamma": 89.98}, "sites": [["Sr", "2i", 0.1762, 0.7194, 0.5519], ["Cr", "1a", 0, 0, 0], ["Cr", "2i", 0.4895, 0.2609, 0.9973], ["O", "2i", 0.1106, 0.6963, 0.1743], ["O", "2i", 0.1231, 0.121, 0.1923], ["O", "2i", 0.4017, 0.0902, 0.8114], ["O", "2i", 0.4806, 0.5845, 0.796]], "relaxed_in": "r²SCAN+U (U = 1 eV on Cr)", "starting_structure": "a guess, made by putting other elements into a known structure and scaling its cell"}, "ground_state": {"method": "r²SCAN+U", "program": "dft", "energy_above_hull_meV_per_atom": 85, "band_gap_eV": 0.6, "magnetic_order": "ferromagnetic", "kind_of_order_is_decided_in_this_method": false}, "notes_on_the_results": {"notes": ["With 2% less and more volume (steps of 0.02 in ln V), and the shape and atoms relaxed, in the same magnetic order, the pressure changes by +2.61 and −2.43 GPa, which is a bulk modulus of 126 GPa. Each 1% of volume changes a by 0.21%, b by 0.35% and c by 0.63%, and the angles too.", "The r²SCAN+U gap changes by −9 meV when squeezed and by +10 meV when stretched, so dE/d ln V is 0.48 eV and dE/dP is −3.8 meV per GPa.", "The least direct gap changes by +4 meV when squeezed and by −2 meV when stretched, so its dE/d ln V is −0.15 eV and its dE/dP is 1.2 meV per GPa.", "The integral of the spin density's size, which is 0.56 μB per atom, changes by −0.88% when squeezed and by +0.92% when stretched, so d ln m/d ln V is 0.45. The net moment doesn't change.", "A slope of under 1 eV in the volume is within the method's error, so even its sign is unsure.", "The remaining notes are on the crystal's structure and ground state.", "The crystal's relaxation began in space group C2/m with 13 atoms in the primitive cell, and didn't keep that symmetry.", "The magnetic order is undecided, since the lowest states are too close to rank with confidence.", "The gap depends on the order: in r²SCAN+U and on the same k-points, another state, with opposed spins and no net moment, has a gap that is 0.16 eV wider.", "In our tests on oxides of tetravalent or pentavalent Cr, so narrow a gap in r²SCAN with a U was typically a quarter of HSE06's. So it may be several times too narrow, though the only one that we could set against measurement was too wide."]}, "run_times": {"this_property": ["r²SCAN+U relaxation in a fixed cell, 11 runs (13 atoms, 240 k-points, spin-polarised): from 30 s (1 step) to 81 s (6 steps) on 16 vCPUs (AMD EPYC), summing to 10 min.", "r²SCAN+U single point with band energies, 3 runs (13 atoms, 240 k-points, spin-polarised): from 27 s (bands at 108 k-points) to 30 s (bands at 109 k-points) on 16 vCPUs (AMD EPYC), summing to 85 s.", "Together these used 3.2 vCPU-hours."]}}